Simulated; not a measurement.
{"formula": "CaHfSb", "space_group": "P4/nmm", "property": "Mössbauer parameters", "of": {"nucleus": "121Sb"}, "method": {"name": "r²SCAN+rVV10", "program": "dft", "known_error": "In our tests its isomer shifts missed 16 measured ones by 0.5 mm/s on average, and its quadrupole couplings missed 83 measured ones of various elements, three of them Sb's, by 10% in the median."}, "notes": ["The parameters are for atoms at rest. Velocities are for the γ ray of 37.13 keV. The coupling is eQVzz, for the ground level's tabulated quadrupole moment Q of −543 mb (Stone, IAEA, INDC(NDS)-0833, 2021).", "The isomer shift is against InSb, from the density at the nucleus by a straight line that is fitted to the measured shifts of 16 sites. In our tests that line put InSb itself at +0.47 mm/s, and not at zero. How well it ranks similar crystals hasn't been tested.", "Spin–orbit coupling is left out, which can move the gradients at and beside Hf and Sb. In our tests it moved some heavy elements' by next to nothing, and Bi's in Bi₂Se₃ by over half."], "values": {"sites": {"Sb": {"isomer_shift_mm_per_s": 2.02, "quadrupole_coupling_mm_per_s": -0.95, "Vzz_1e21_V_per_m2": 2.16, "asymmetry": 0, "Vzz_axis": "along c (towards a neighbouring Ca)"}}}, "structure": {"origin_choice": 2, "cell": {"a": 4.326, "c": 8.288}, "sites": [["Ca", "2c", 0.25, 0.25, 0.3437], ["Hf", "2a", 0.75, 0.25, 0], ["Sb", "2c", 0.25, 0.25, 0.7424]], "relaxed_in": "r²SCAN+rVV10", "starting_structure": "a calculated one from the Alexandria database"}, "ground_state": {"method": "r²SCAN+rVV10", "program": "dft", "energy_above_hull_meV_per_atom": 75, "magnetic_order": "none"}, "notes_on_the_results": {"notes": ["By Löwdin's projections, Sb's valence shell holds 1.49 s and 4.00 p electrons, of which the p orbital along the axis of Vzz holds 1.35 electrons, and the two across it 1.33 each on average. These counts move charge from anions to cations, so they compare only between sites with like neighbours, and to about 0.03 electron. In our tests an imbalance of under 0.2 electron followed the gradient poorly. In a few test crystals an s electron was worth about −19 mm/s of shift, and a p electron +1."]}, "run_times": {"this_property": ["r²SCAN+rVV10 single point with electric field gradients (6 atoms, 2,560 k-points): 14 s on 16 vCPUs (AMD EPYC).", "r²SCAN+rVV10 single point with electric field gradients (6 atoms, 1,210 k-points): 18 s on 4 vCPUs (AMD EPYC).", "r²SCAN+rVV10 single point (6 atoms, 576 k-points): 18 s on 4 vCPUs (AMD EPYC).", "Together these used 6.1 vCPU-minutes."]}}